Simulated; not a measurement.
{"formula": "Li2EuGeSe2S2", "space_group": "C2", "property": "electric field gradients and quadrupole couplings", "method": {"name": "r²SCAN", "program": "dft", "known_error": "In our tests on 74 crystals, none a known magnet or with a U, 83 quadrupole couplings lay typically 10% from the measured ones, but small ones can be far off, and in four salts with nearly degenerate d orbitals Fe's Mössbauer splittings were mostly 1.6 to 3 times too large."}, "notes": ["The gradients are for atoms at rest. Vzz is the tensor's principal value of largest size. A coupling is the size of eQVzz/h, for the isotope's tabulated quadrupole moment Q (Stone, IAEA, INDC(NDS)-0833, 2021).", "Spin–orbit coupling is left out, which can move the gradients at and beside Eu. In our tests it moved some heavy elements' by next to nothing, and Bi's in Bi₂Se₃ by over half.", "We haven't compared a gradient at Eu with measurement, so the known error doesn't cover it.", "The gradients are those of the magnetic state, whose order, uneven filling of the orbitals or slight distortion can give a site a gradient or an asymmetry that the structure's symmetry forbids. Where it makes a site's atoms differ, the largest is given. An NQR line leaves out the hyperfine field of that order, which would split it.", "The remaining notes are on the crystal's structure and ground state.", "r²SCAN can make the volume of a compound of divalent Eu 5% too small.", "r²SCAN puts europium's filled 4f states too high, so the real gap may be much wider than r²SCAN's.", "r²SCAN can choose the wrong magnetic order, or give one to a crystal that really has none."], "structure": {"cell": {"a": 10.272, "b": 6.707, "c": 6.708, "beta": 129.86}, "sites": [["Li", "4c", 0.2496, 0, 0.2658], ["Eu", "2a", 0, 0.4934, 0], ["Ge", "2b", 0, 0.0146, 0.5], ["Se", "4c", 0.1652, 0.8045, 0.8659], ["S", "4c", 0.164, 0.2023, 0.4675]], "relaxed_in": "r²SCAN", "starting_structure": "a calculated one from the Open Quantum Materials Database"}, "values": {"sites": {"Li": {"Vzz_1e21_V_per_m2": 0.183, "asymmetry": 0.05, "Vzz_axis": "at 77° to its shortest bond (to S)", "isotope": "7Li", "quadrupole_coupling_size_MHz": 0.177, "highest_NQR_line_MHz": 0.089}, "Eu": {"Vzz_1e21_V_per_m2": -2.93, "asymmetry": 0.57, "isotope": "151Eu", "quadrupole_coupling_size_MHz": 64.0, "highest_NQR_line_MHz": 18.2}, "Ge": {"Vzz_1e21_V_per_m2": 1.29, "asymmetry": 0.39, "isotope": "73Ge", "quadrupole_coupling_size_MHz": 6.1, "highest_NQR_line_MHz": 1.0}, "Se": {"Vzz_1e21_V_per_m2": 32.1, "asymmetry": 0.15}, "S": {"Vzz_1e21_V_per_m2": 14.0, "asymmetry": 0.17, "isotope": "33S", "quadrupole_coupling_size_MHz": 23.4, "highest_NQR_line_MHz": 11.8}}}, "ground_state": {"method": "r²SCAN", "program": "dft", "energy_above_hull_meV_per_atom": 5, "magnetic_order": "antiferromagnetic"}, "notes_on_the_results": {"notes": ["Among the atoms of Li, Vzz lies along 2 different directions."]}, "run_times": {"this_property": ["r²SCAN single point with electric field gradients (16 atoms, 108 k-points, spin-polarised): 64 s on 16 vCPUs (Intel Xeon)."]}}